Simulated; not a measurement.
{"formula": "PCl3", "space_group": "Pnma", "property": "band gap under pressure", "method": {"name": "r²SCAN+rVV10, from cells of slightly less and more volume with the shape and atoms relaxed, at 0 K", "program": "dft", "known_error": "In our tests of r²SCAN on nine mostly stiff crystals without moments, the gap's dE/d ln V was on average 1.0 eV from the measured one and its dE/dP 7 meV per GPa, though a soft crystal's error per GPa can be many times that."}, "notes": ["Its molecules, chains or layers are only weakly bound to one another, so the modulus, and any slope per GPa, is rough.", "The remaining notes are on the crystal's structure and ground state.", "In a crystal of molecules, the gap in r²SCAN+rVV10 was typically 35 to 45% narrower than by G₀W₀ in our tests."], "structure": {"cell": {"a": 7.79, "b": 9.331, "c": 6.063}, "sites": [["P", "4c", 0.0133, 0.25, 0.0744], ["Cl", "4c", 0.1994, 0.25, 0.8329], ["Cl", "8d", 0.096, 0.0805, 0.2646]], "relaxed_in": "r²SCAN+rVV10", "starting_structure": "a calculated one from the Materials Project"}, "values": {"gap_slope_with_pressure_meV_per_GPa": -279, "gap_slope_with_log_volume_eV": 2.47, "least_direct_gap_slope_with_log_volume_eV": 1.77, "hydrostatic_bulk_modulus_GPa": 8.8}, "ground_state": {"method": "r²SCAN+rVV10", "program": "dft", "energy_above_hull_meV_per_atom": 0, "band_gap_eV": 4.02, "magnetic_order": "none"}, "notes_on_the_results": {"notes": ["With 2% less and more volume (steps of 0.02 in ln V), and the shape and atoms relaxed, the pressure changes by +0.19 and −0.16 GPa, which is a bulk modulus of 8.8 GPa. Each 1% of volume changes a by 0.44%, b by 0.25% and c by 0.31%.", "The r²SCAN+rVV10 gap changes by −50 meV when squeezed and by +49 meV when stretched, so dE/d ln V is 2.47 eV and dE/dP is −279.1 meV per GPa.", "The least direct gap changes by −36 meV when squeezed and by +35 meV when stretched, so its dE/d ln V is 1.77 eV and its dE/dP is −200.5 meV per GPa."]}, "run_times": {"this_property": ["r²SCAN+rVV10 relaxation in a fixed cell, 8 runs (16 atoms, 90 k-points): from 7 s (1 step) to 18 s (5 steps) on 16 vCPUs, summing to 84 s.", "r²SCAN+rVV10 single point with band energies, 3 runs (16 atoms, 24 k-points): from 11 s (bands at 49 k-points) to 15 s (bands at 48 k-points) on 16 vCPUs, summing to 37 s.", "Together these used 32 vCPU-minutes."]}}